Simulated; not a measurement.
{"formula": "Y3Sc7Ir4", "space_group": "C2/m", "property": "a calculation that gave no result", "of": {"calculation": "a calculation of field gradients", "settings": {"element": "Ir", "spin_orbit": false}}, "method": {"name": "a calculation of field gradients, for the crystal as relaxed in r²SCAN", "program": "dft"}, "notes": ["The remaining notes are on the crystal's structure and ground state.", "r²SCAN can give a metal moments that are too large, or that the real one lacks, and can choose the wrong order."], "structure": {"cell": {"a": 16.515, "b": 4.341, "c": 10.682, "beta": 125.67}, "sites": [["Y", "2a", 0, 0, 0], ["Y", "4i", 0.3047, 0, 0.2979], ["Sc", "2c", 0, 0, 0.5], ["Sc", "4i", 0.1655, 0, 0.4175], ["Sc", "4i", 0.3093, 0, 0.9728], ["Sc", "4i", 0.4913, 0, 0.7183], ["Ir", "4i", 0.104, 0, 0.8399], ["Ir", "4i", 0.32, 0, 0.717]], "relaxed_in": "r²SCAN", "starting_structure": "a calculated one from the Alexandria database"}, "ground_state": {"method": "r²SCAN", "program": "dft", "energy_above_hull_meV_per_atom": 107, "magnetic_order": "antiferromagnetic"}, "notes_on_the_results": {"notes": ["The electrons settled in another state when they were calculated again."]}, "run_times": {"this_calculation": ["r²SCAN single point with electric field gradients (28 atoms, 180 k-points, spin-polarised, 800 eV cutoff): 60 min on 32 vCPUs (Intel Xeon).", "r²SCAN single point with electric field gradients, 2 runs (28 atoms, 96 k-points, spin-polarised, 800 eV cutoff): 47 min each on 16 vCPUs (Intel Xeon).", "Together these used 57 vCPU-hours."]}}